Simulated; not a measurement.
{"formula": "C19H13Cl2NO2S", "space_group": "P-1", "property": "electric field gradients and quadrupole couplings", "method": {"name": "r²SCAN+rVV10", "program": "dft", "known_error": "In our tests on 74 crystals, 83 quadrupole couplings of various elements lay typically 10% from the measured ones, and within 25% four times in five, though small ones can be far off."}, "notes": ["The gradients are for atoms at rest. Vzz is the tensor's principal value of largest size. A coupling is the size of eQVzz/h, for the isotope's tabulated quadrupole moment Q (Stone, IAEA, INDC(NDS)-0833, 2021). A site's number counts its element's sites in the structure's order.", "Our tests had no ²H, and no ¹⁴N in a molecule. Where water or a CH₃, NH₃ or NH₄ group turns, a measured coupling is an average, and can be far smaller.", "The remaining notes are on the crystal's structure and ground state.", "In a crystal of molecules, the gap in r²SCAN+rVV10 was typically 35 to 45% narrower than by G₀W₀ in our tests."], "caution": "Some of these results are doubtful; see the notes after them.", "structure": {"cell": {"a": 8.071, "b": 8.416, "c": 13.194, "alpha": 71.59, "beta": 77.32, "gamma": 85.24}, "sites": [["C", "2i", 0.0022, 0.3948, 0.3332], ["C", "2i", 0.0598, 0.4108, 0.8673], ["C", "2i", 0.0813, 0.4824, 0.1375], ["C", "2i", 0.1397, 0.4993, 0.6706], ["C", "2i", 0.1141, 0.3844, 0.2381], ["C", "2i", 0.1696, 0.4019, 0.7718], ["C", "2i", 0.189, 0.8457, 0.2101], ["C", "2i", 0.2009, 0.9618, 0.2633], ["C", "2i", 0.2159, 0.9677, 0.6765], ["C", "2i", 0.2321, 0.8899, 0.097], ["C", "2i", 0.2541, 0.1239, 0.2032], ["C", "2i", 0.2538, 0.2053, 0.382], ["C", "2i", 0.2579, 0.2569, 0.2567], ["C", "2i", 0.2905, 0.0499, 0.0369], ["C", "2i", 0.3011, 0.1661, 0.0897], ["C", "2i", 0.4102, 0.776, 0.7843], ["C", "2i", 0.4123, 0.3187, 0.3594], ["C", "2i", 0.4405, 0.7902, 0.6019], ["C", "2i", 0.4366, 0.3382, 0.2363], ["H", "2i", 0.0819, 0.3319, 0.9459], ["H", "2i", 0.1418, 0.9562, 0.7579], ["H", "2i", 0.1465, 0.7201, 0.2574], ["H", "2i", 0.1664, 0.4789, 0.0624], ["H", "2i", 0.1671, 0.9255, 0.3517], ["H", "2i", 0.2241, 0.4918, 0.5962], ["H", "2i", 0.138, 0.9391, 0.6269], ["H", "2i", 0.2238, 0.8001, 0.0552], ["H", "2i", 0.2644, 0.0948, 0.6382], ["H", "2i", 0.2792, 0.3183, 0.7756], ["H", "2i", 0.2842, 0.0742, 0.4203], ["H", "2i", 0.3297, 0.0823, 0.9489], ["H", "2i", 0.3496, 0.2897, 0.0431], ["O", "2i", 0.344, 0.8001, 0.8693], ["O", "2i", 0.4075, 0.8288, 0.512], ["N", "2i", 0.3563, 0.8483, 0.6864], ["S", "2i", 0.0538, 0.2601, 0.4545], ["Cl", "2i", 0.3843, 0.4994, 0.3995], ["Cl", "2i", 0.4724, 0.5367, 0.1396]], "relaxed_in": "r²SCAN+rVV10", "starting_structure": "a measured one from the Crystallography Open Database"}, "values": {"sites": {"C1": {"Vzz_1e21_V_per_m2": -2.69, "asymmetry": 0.14}, "C2": {"Vzz_1e21_V_per_m2": 2.77, "asymmetry": 0.06}, "C3": {"Vzz_1e21_V_per_m2": 2.91, "asymmetry": 0.18}, "C4": {"Vzz_1e21_V_per_m2": 2.43, "asymmetry": 0.3}, "C5": {"Vzz_1e21_V_per_m2": -1.68, "asymmetry": 0.86}, "C6": {"Vzz_1e21_V_per_m2": 3.13, "asymmetry": 0.11}, "C7": {"Vzz_1e21_V_per_m2": 3.1, "asymmetry": 0.1}, "C8": {"Vzz_1e21_V_per_m2": 2.67, "asymmetry": 0.18}, "C9": {"Vzz_1e21_V_per_m2": 3.82, "asymmetry": 0.15}, "C10": {"Vzz_1e21_V_per_m2": 3.29, "asymmetry": 0.02}, "C11": {"Vzz_1e21_V_per_m2": 2.09, "asymmetry": 0.88}, "C12": {"Vzz_1e21_V_per_m2": -2.16, "asymmetry": 0.91}, "C13": {"Vzz_1e21_V_per_m2": -1.17, "asymmetry": 0.68}, "C14": {"Vzz_1e21_V_per_m2": 3.09, "asymmetry": 0.15}, "C15": {"Vzz_1e21_V_per_m2": 2.64, "asymmetry": 0.2}, "C16": {"Vzz_1e21_V_per_m2": 3.22, "asymmetry": 0.7}, "C17": {"Vzz_1e21_V_per_m2": 3.09, "asymmetry": 0.09}, "C18": {"Vzz_1e21_V_per_m2": 3.42, "asymmetry": 0.62}, "C19": {"Vzz_1e21_V_per_m2": 3.19, "asymmetry": 0.1}, "H1": {"Vzz_1e21_V_per_m2": 2.87, "asymmetry": 0.06, "isotope": "2H", "quadrupole_coupling_size_MHz": 0.198, "highest_NQR_line_MHz": 0.152}, "H2": {"Vzz_1e21_V_per_m2": 2.74, "asymmetry": 0.07, "isotope": "2H", "quadrupole_coupling_size_MHz": 0.189, "highest_NQR_line_MHz": 0.145}, "H3": {"Vzz_1e21_V_per_m2": 2.88, "asymmetry": 0.06, "isotope": "2H", "quadrupole_coupling_size_MHz": 0.199, "highest_NQR_line_MHz": 0.152}, "H4": {"Vzz_1e21_V_per_m2": 2.88, "asymmetry": 0.07, "isotope": "2H", "quadrupole_coupling_size_MHz": 0.199, "highest_NQR_line_MHz": 0.153}, "H5": {"Vzz_1e21_V_per_m2": 2.86, "asymmetry": 0.08, "isotope": "2H", "quadrupole_coupling_size_MHz": 0.197, "highest_NQR_line_MHz": 0.152}, "H6": {"Vzz_1e21_V_per_m2": 2.86, "asymmetry": 0.08, "isotope": "2H", "quadrupole_coupling_size_MHz": 0.198, "highest_NQR_line_MHz": 0.152}, "H7": {"Vzz_1e21_V_per_m2": 2.71, "asymmetry": 0.08, "isotope": "2H", "quadrupole_coupling_size_MHz": 0.187, "highest_NQR_line_MHz": 0.144}, "H8": {"Vzz_1e21_V_per_m2": 2.9, "asymmetry": 0.04, "isotope": "2H", "quadrupole_coupling_size_MHz": 0.2, "highest_NQR_line_MHz": 0.152}, "H9": {"Vzz_1e21_V_per_m2": 2.72, "asymmetry": 0.07, "isotope": "2H", "quadrupole_coupling_size_MHz": 0.188, "highest_NQR_line_MHz": 0.144}, "H10": {"Vzz_1e21_V_per_m2": 2.89, "asymmetry": 0.06, "isotope": "2H", "quadrupole_coupling_size_MHz": 0.2, "highest_NQR_line_MHz": 0.153}, "H11": {"Vzz_1e21_V_per_m2": 2.57, "asymmetry": 0.04, "isotope": "2H", "quadrupole_coupling_size_MHz": 0.177, "highest_NQR_line_MHz": 0.135}, "H12": {"Vzz_1e21_V_per_m2": 2.9, "asymmetry": 0.05, "isotope": "2H", "quadrupole_coupling_size_MHz": 0.2, "highest_NQR_line_MHz": 0.153}, "H13": {"Vzz_1e21_V_per_m2": 2.89, "asymmetry": 0.08, "isotope": "2H", "quadrupole_coupling_size_MHz": 0.2, "highest_NQR_line_MHz": 0.154}, "O1": {"Vzz_1e21_V_per_m2": -15.4, "asymmetry": 0.11, "isotope": "17O", "quadrupole_coupling_size_MHz": 9.54, "highest_NQR_line_MHz": 2.85}, "O2": {"Vzz_1e21_V_per_m2": -15.1, "asymmetry": 0.02, "isotope": "17O", "quadrupole_coupling_size_MHz": 9.37, "highest_NQR_line_MHz": 2.81}, "N": {"Vzz_1e21_V_per_m2": -5.67, "asymmetry": 0.15, "isotope": "14N", "quadrupole_coupling_size_MHz": 2.8, "highest_NQR_line_MHz": 2.21}, "S": {"Vzz_1e21_V_per_m2": -23.8, "asymmetry": 0.76, "isotope": "33S", "quadrupole_coupling_size_MHz": 40.0, "highest_NQR_line_MHz": 21.8}, "Cl1": {"Vzz_1e21_V_per_m2": 38.2, "asymmetry": 0.03, "Vzz_axis": "towards a neighbouring C", "isotope": "35Cl", "quadrupole_coupling_size_MHz": 75.5, "highest_NQR_line_MHz": 37.8}, "Cl2": {"Vzz_1e21_V_per_m2": 37.9, "asymmetry": 0.05, "Vzz_axis": "towards a neighbouring C", "isotope": "35Cl", "quadrupole_coupling_size_MHz": 74.9, "highest_NQR_line_MHz": 37.5}}}, "ground_state": {"method": "r²SCAN+rVV10", "program": "dft", "energy_above_hull_meV_per_atom": 267, "magnetic_order": "none"}, "notes_on_the_results": {"notes": ["By Löwdin's projections, Cl1's p orbital along the axis of Vzz holds 1.24 electrons, and the two across it 1.94 each on average; Cl2's p orbital along the axis of Vzz holds 1.24 electrons, and the two across it 1.94 each on average. These counts move charge from anions to cations, so they compare only between sites with like neighbours, and to about 0.03 electron. In our tests such counts followed large changes of a gradient, but not always those of about 10%.", "Where the asymmetry is near 1, Vzz's sign and axis say little.", "The remaining notes are on the crystal's structure and ground state.", "Its volume ends 6% smaller than in the measured structure from which it began. The calculation leaves out thermal and zero-point expansion."]}, "run_times": {"this_property": ["r²SCAN+rVV10 single point with electric field gradients (76 atoms, 72 k-points): 82 s on 16 vCPUs (Intel Xeon).", "r²SCAN+rVV10 single point (76 atoms, 72 k-points): 72 s on 16 vCPUs (AMD EPYC).", "Together these used 41 vCPU-minutes."]}}